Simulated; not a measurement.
{"formula": "Ti3VS6", "space_group": "R-3", "property": "orbital make-up of the electronic states", "method": {"name": "r²SCAN, with Löwdin's projections of the states", "program": "our DFT code", "known_error": "In our tests on 61 crystals, our DFT code and VASP agreed within 0.05 eV on a centre and 1 point on a share nine times in ten, but another choice of orbitals often changes a share by 10 to 60% of itself, and typically moves a centre by 0.1 eV, or by 0.3 for an early metal's d and 0.7 for a metal's p."}, "notes": ["Our DFT code projects the states on free atoms' orbitals, made orthogonal by Löwdin's method, and our own script averages over energy, so counts and shares are approximate.", "A shell's centre is the mean energy of the middle 80% of its filled states, over all its element's atoms, and its marks are the means around their 10% and 90% points. Its count includes its share of the bonds, so a formally empty shell has one too.", "Energies are from the Fermi level, and states are counted down to −17 eV. A shell may have gaps between its marks, so its centre is a mean and needn't be a level. Weight in a distant band can pull a mark far out, and the centre too.", "Densities of states are of both spins, and are converged to about 5%, except beside narrow peaks and in dips. Those at the Fermi level are averaged over about 0.1 eV, so beside a steep edge they take in its tail.", "The rest of the states lies in shells that aren't named, such as most elements' outer s, or in no orbital, as between the atoms. Most metals' empty p shells aren't projected on, so their neighbours' counts and shares take in part of that weight.", "The remaining notes are on the crystal's structure and ground state.", "Without a U, r²SCAN can turn an insulating sulfide or selenide with moments into a metal, as r²SCAN did GaV₄S₈ in our tests, though most such metals had no gap in HSE06 either.", "r²SCAN can give a metal moments that are too large, or that the real one lacks, and can choose the wrong order."], "caution": "The crystal's structure or ground state is in some doubt; see the notes after the results.", "values": {"filled_shells": {"Ti 3d": {"electrons_per_atom": 2.7, "centre_eV": -3.29, "lower_mark_eV": null, "upper_mark_eV": -0.3}, "V 3d": {"electrons_per_atom": 3.8, "centre_eV": -2.05, "lower_mark_eV": -5.7, "upper_mark_eV": -0.6}, "S 3p": {"electrons_per_atom": 4.6, "centre_eV": -4.07, "lower_mark_eV": -5.8, "upper_mark_eV": -2.3}}, "states_at_the_fermi_level_per_eV_per_atom": 0.44, "mean_states_per_eV_per_atom_in_ranges_from_the_fermi_level": {"−1.5 to 0 eV": 0.34, "−0.3 to 0 eV": 0.4, "0 to 0.3 eV": 0.56, "0 to 1.5 eV": 0.83}, "shares_at_the_fermi_level_percent": {"Ti 3d": 73, "S 3p": 12, "V 3d": 10, "the rest": 4}, "states_at_the_fermi_level_per_eV_per_atom_of_its_element": {"Ti 3d": 1.08, "V 3d": 0.45, "S 3p": 0.09}}, "structure": {"cell": {"a": 5.921, "c": 17.581}, "sites": [["Ti", "3a", 0, 0, 0], ["Ti", "6c", 0, 0, 0.3298], ["V", "3b", 0, 0, 0.5], ["S", "18f", 0.003, 0.3381, 0.2509]], "relaxed_in": "r²SCAN", "starting_structure": "a calculated one from the Materials Project"}, "ground_state": {"method": "r²SCAN", "program": "our DFT code", "energy_above_hull_meV_per_atom": 0, "magnetic_order": "antiferromagnetic"}, "notes_on_the_results": {"notes": ["Part of Ti 3d lies far down, among the s bands, which pull its lower mark down to −8.2 eV, so that isn't given as a value.", "Within 1.5 eV of the Fermi level the density of states, per eV and atom and averaged over about 0.1 eV, is highest (1.28) at the upper end of that range. Within 1.5 eV of the Fermi level it is lowest (0.021) at −1.20 eV.", "The remaining notes are on the crystal's structure and ground state.", "In its magnetic order, a distortion strains the crystal by up to 0.3% and shifts atoms by up to 0.03 Å, which is averaged out in the structure that is given."]}, "run_times": {"this_property": ["Our DFT code, r²SCAN single point with density of states (20 atoms, 144 k-points, 880-point k-mesh for the density of states, spin-polarised): 12 min on 16 vCPUs (AMD EPYC)."]}}